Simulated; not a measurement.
{"formula": "SrSe", "space_group": "Fm-3m", "property": "the optical frequencies, with the atoms that move in each", "method": {"name": "lattice dynamics at Γ, starting from the crystal as relaxed in optB86b-vdW", "program": "VASP 6.6.1", "run_in": "optB86b-vdW", "as_run": ["VASP calculated the vibrations at Γ from displacements in optB86b-vdW, for the relaxed crystal."], "in_general": "The harmonic frequencies at the zone centre of the primitive cell are calculated in the ground state's own method and magnetic order, for a metal or an insulator. They leave out the longitudinal shift, anharmonicity and the rest of the zone, so they can't show that a crystal is stable. Against 15 or more crystals' measurements, r²SCAN's and HSE06's highest frequency was typically 2 or 3% off, more if soft. Our DFT code gives the force constants, or VASP the forces on displaced atoms, from which our own scripts take them. The scripts impose the crystal's symmetry and the acoustic sum rule, and find the modes."}, "notes": ["VASP calculated the vibrations at Γ from displacements in optB86b-vdW, for the relaxed crystal."], "structure": {"cell": {"a": 6.239}, "sites": [["Sr", "4a", 0, 0, 0], ["Se", "4b", 0.5, 0.5, 0.5]], "relaxed_in": "optB86b-vdW", "starting_structure": "a measured one from the Crystallography Open Database"}, "values": {"lowest_optical_vibration_at_Γ_in_cm⁻¹": 138, "highest_vibration_at_Γ_without_the_longitudinal_shift_in_cm⁻¹": 138}, "notes_on_the_results": {"notes": ["Optical vibrations at Γ in cm⁻¹: 138 (×3). Its kinetic energy is 53% Se and 47% Sr. In a polar crystal these are the transverse frequencies.", "Each element's frequency in cm⁻¹, if one of its atoms moved in every primitive cell, all in step, with the other atoms held, as a root mean square over sites and directions: Sr 95 and Se 100. The root mean square of all the frequencies at Γ, with the three acoustic ones as zero, is 97 cm⁻¹."]}, "run_times": {"this_calculation": ["VASP, optB86b-vdW forces in one displaced cell for Γ phonons, 2 runs (2 atoms, 6×6×6 k-mesh): 23 to 63 s each on 16 vCPUs (AMD EPYC)."]}}